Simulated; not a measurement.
{"material": "amorphous SiO₂/largely crystalline HfO₂ with an oxide layer of 75% Sc and 25% Mg", "family": "dipole layers between amorphous silica and largely crystalline hafnia", "design": {"dopant": "Mg", "codopant": "Sc", "share": 75}, "added_cations_1e14_per_cm2": {"Mg": 1.81, "Sc": 5.44}, "method": "Learned potentials made this structure. NEP89 quenched the two films, and PET-MAD relaxed them, and then, with every mass set to 25 u, melted the middle of the stack at 5000 K, held it at 3200 K for 4.5 ps, cooled it to 1400 K in 9 ps and then to 100 K, and relaxed it. r²SCAN at 500 eV (PAW, Γ point, dipole correction) then relaxed it for up to 12 steps, towards 0.12 eV/Å. Atoms tagged 0 stayed where the potentials put them, and those tagged 2 moved as one body. The undoped stacks' and crystalline oxides' values were calculated beforehand in the DFT code, with the same PAW files. A threshold shift is the vacuum step of a blank, which is the same stack with a layer of HfO₂, less this stack's.", "check_against_measurements": "This method missed its check: for six elements, differences between mean shifts were 0.32 V off, where 0.25 was allowed and predicting no change gives 0.44. That supports a large change's direction, and not its size. The other quantities are unchecked. Measured with Sc alone, in other stacks: −0.05 V for a whole film of its oxide, with fixed charge taken out (Adachi et al., ECS Transactions 11(4), 157, 2007).", "limits": "There is no silicon channel, gate metal or fixed charge, and the layer was put at the interface by hand. The potentials have no explicit long-range electrostatics. PET-MAD's energies favour large dipoles more than r²SCAN's do, so it probably exaggerates differences between layers. The slab's free faces can set its gap. The melt's height is fixed by an assumed volume for each oxide, which the added thickness mostly repeats.", "note": "This is one small glass. Its step scatters from glass to glass by 0.6 to 1.2 V, depending on the layer, so only the mean of many is a prediction. A state's shares are as the DFT code divides it among the atoms, and another division would give other shares.", "zero_of_the_shifts": "The blank only adds HfO₂ to HfO₂, which should shift nothing, yet its vacuum step lies 0.26 ± 0.05 V from that of the stack with no layer, for an unknown cause. So the zero of these shifts is unsure by about that much, and those from the blank were mostly more negative than the measured ones. This layer's mean shift is negative from the blank and positive from the stack with no layer, so the calculation doesn't show which way it moves a threshold.", "threshold_shift_of_all_cells_V": {"mean": -0.183, "standard_error": 0.07, "cells": 128, "mean_from_the_stack_with_no_layer": 0.082}, "r2SCAN": {"vacuum_step_hafnia_less_silica_eV": -1.752, "slab_gap_eV": 3.794, "highest_filled_state_shares": {"Si": 0.02, "O": 0.94, "Hf": 0.0, "Sc": 0.04, "Mg": 0.0}, "lowest_empty_state_shares": {"Si": 0.0, "O": 0.24, "Hf": 0.13, "Sc": 0.62, "Mg": 0.0}, "threshold_shift_V": 0.486, "largest_force_left_eV_per_angstrom": 0.768, "dopants": {"Mg": {"effective_coordination_number": 5.06, "oxygen_bond_angstrom": 2.122, "share_of_its_oxygens_on_Si": 0.36, "share_of_its_oxygens_on_Hf": 0.64}, "Sc": {"effective_coordination_number": 4.35, "oxygen_bond_angstrom": 2.032, "share_of_its_oxygens_on_Si": 0.52, "share_of_its_oxygens_on_Hf": 0.52}}, "Si_O_Si_bridges": 42, "oxygens_on_one_Si": 12, "O_O_bonds": 0}, "structure_from_the_learned_potentials": {"cell_angstrom": [10.5, 10.5, 28.0], "elements": "Si O Si O O O O O O Si O O Si O O O Si O O O Si O O O Si O O O O O Si O Si Si Si Si Si Si O O O O O Si Si O O O Si O O Si O Si Si O O Si O Si O O O O Si O O O O O Si O O O O Hf O O O O Hf O O Hf O Hf Hf O O O O O Hf O Hf O Hf O Hf Hf Hf O Hf O Hf O Hf O Hf O O Hf O O Hf O Hf O O O O O O Hf Hf Hf Hf O O O O Hf O O O O O O O O O Hf O O O O Sc O O Sc Sc O O Sc Mg Mg O O O Sc O O Sc", "tags": "1101011001111011100000001111101011110001110010010010100110011011100100011222211212221212111121121112121222112221121122111211122112222222111122121111111111111111111", "positions_angstrom": [[7.704, 6.599, 11.919], [6.443, 1.491, 12.987], [9.562, 9.841, 6.332], [10.398, 8.68, 10.304], [8.583, 8.67, 5.724], [8.631, 5.277, 11.421], [0.07, 4.7, 13.333], [3.155, 3.699, 7.887], [9.185, 4.072, 5.628], [3.101, 5.968, 11.111], [3.5, 0.209, 9.801], [7.423, 2.32, 10.455], [6.79, 8.393, 9.474], [2.905, 9.26, 7.62], [2.529, 8.419, 10.078], [5.312, 3.387, 9.511], [3.578, 9.234, 9.122], [1.441, 1.63, 7.323], [7.373, 2.01, 5.807], [2.531, 6.176, 7.337], [7.741, 3.559, 6.258], [5.068, 5.57, 7.617], [2.299, 7.861, 5.397], [6.284, 1.317, 8.078], [3.171, 0.681, 11.319], [1.289, 2.85, 9.589], [7.827, 9.58, 9.969], [3.395, 4.389, 11.445], [9.985, 0.798, 9.831], [8.574, 0.166, 7.349], [5.75, 9.38, 15.342], [7.752, 3.458, 7.914], [1.248, 8.084, 11.01], [6.713, 2.648, 8.988], [4.639, 3.422, 11.032], [7.068, 2.626, 12.062], [7.122, 0.737, 6.822], [2.515, 6.272, 5.72], [0.587, 4.054, 7.343], [4.083, 1.987, 11.467], [5.893, 3.785, 11.993], [3.573, 5.951, 9.589], [2.121, 0.061, 5.419], [1.067, 1.28, 5.754], [9.315, 9.945, 10.552], [4.037, 5.784, 5.243], [10.129, 0.573, 5.42], [1.568, 1.056, 11.454], [3.575, 5.255, 8.172], [0.416, 9.106, 6.844], [3.939, 6.937, 12.05], [7.108, 8.424, 6.423], [8.811, 7.566, 12.569], [5.492, 5.781, 6.057], [1.964, 9.177, 6.294], [5.164, 8.762, 9.261], [4.825, 8.071, 15.015], [1.657, 3.068, 8.059], [7.347, 8.009, 7.983], [9.476, 4.209, 12.282], [6.984, 7.19, 10.546], [6.373, 9.893, 6.264], [3.416, 10.173, 12.553], [1.496, 6.413, 11.24], [0.47, 1.854, 10.555], [0.985, 2.749, 5.045], [1.237, 5.369, 5.172], [8.326, 3.221, 12.934], [6.233, 7.219, 5.791], [6.572, 4.59, 5.731], [0.334, 4.105, 5.742], [1.214, 8.504, 12.587], [9.298, 10.335, 12.103], [2.349, 8.123, 21.135], [0.586, 3.189, 22.95], [4.098, 7.009, 21.421], [5.843, 5.602, 20.936], [0.573, 1.47, 19.29], [4.133, 1.49, 19.311], [7.602, 0.382, 22.886], [5.844, 0.058, 18.778], [4.094, 3.193, 22.948], [0.592, 0.38, 22.892], [4.092, 1.758, 21.423], [4.426, 3.11, 15.597], [0.598, 7.006, 21.428], [9.52, 5.601, 18.835], [7.59, 3.192, 22.946], [6.158, 3.956, 17.787], [4.699, 0.127, 14.977], [7.579, 9.47, 18.968], [0.693, 4.281, 18.97], [9.34, 4.342, 22.523], [2.376, 1.611, 17.391], [5.698, 5.607, 18.826], [2.336, 0.346, 20.938], [9.393, 10.468, 18.783], [0.733, 9.495, 18.488], [4.168, 2.85, 17.673], [2.34, 4.341, 22.523], [2.314, 0.227, 18.826], [5.842, 2.873, 21.128], [0.499, 8.067, 16.823], [4.09, 5.633, 22.889], [0.588, 1.755, 21.421], [4.104, 8.441, 22.95], [3.995, 8.009, 17.259], [0.317, 7.741, 14.92], [5.843, 4.343, 22.517], [7.597, 8.442, 22.947], [5.848, 8.126, 21.126], [2.741, 10.355, 14.413], [0.644, 6.772, 19.34], [9.341, 5.602, 20.942], [2.317, 5.515, 18.781], [5.675, 6.8, 17.259], [9.351, 9.594, 22.519], [9.351, 8.123, 21.134], [5.752, 1.439, 17.306], [9.448, 6.834, 17.294], [4.017, 6.864, 19.219], [0.602, 8.438, 22.955], [2.424, 4.111, 17.132], [0.587, 2.828, 17.565], [7.615, 2.614, 17.519], [7.593, 1.758, 21.417], [5.851, 9.591, 22.518], [9.088, 3.935, 17.746], [9.2, 9.336, 16.937], [5.845, 0.349, 20.936], [7.589, 5.634, 22.895], [7.598, 7.009, 21.422], [4.094, 0.382, 22.891], [2.339, 2.87, 21.138], [9.346, 0.348, 20.931], [2.334, 5.597, 20.94], [2.254, 6.908, 17.247], [0.538, 3.081, 15.553], [4.026, 4.329, 19.053], [5.852, 9.29, 16.987], [0.592, 5.63, 22.9], [2.349, 9.591, 22.523], [3.97, 9.494, 18.665], [9.34, 2.876, 21.129], [7.218, 9.703, 14.808], [6.574, 6.27, 13.024], [4.751, 6.453, 13.709], [10.416, 0.273, 14.522], [7.585, 1.517, 19.241], [0.323, 2.124, 13.843], [2.573, 3.793, 15.118], [10.318, 2.894, 11.629], [2.507, 9.272, 16.171], [9.888, 8.925, 13.379], [7.644, 7.94, 17.63], [1.141, 6.389, 13.602], [9.446, 1.372, 17.315], [7.596, 6.467, 19.226], [7.645, 2.038, 15.592], [5.816, 1.839, 14.797], [2.279, 1.756, 14.174], [2.895, 5.527, 14.275], [8.755, 0.293, 15.613]]}, "structure_after_r2SCAN": {"cell_angstrom": [10.5, 10.5, 28.0], "elements": "Si O Si O O O O O O Si O O Si O O O Si O O O Si O O O Si O O O O O Si O Si Si Si Si Si Si O O O O O Si Si O O O Si O O Si O Si Si O O Si O Si O O O O Si O O O O O Si O O O O Hf O O O O Hf O O Hf O Hf Hf O O O O O Hf O Hf O Hf O Hf Hf Hf O Hf O Hf O Hf O Hf O O Hf O O Hf O Hf O O O O O O Hf Hf Hf Hf O O O O Hf O O O O O O O O O Hf O O O O Sc O O Sc Sc O O Sc Mg Mg O O O Sc O O Sc", "tags": "1101011001111011100000001111101011110001110010010010100110011011100100011222211212221212111121121112121222112221121122111211122112222222111122121111111111111111111", "positions_angstrom": [[7.635, 6.589, 11.869], [6.648, 1.356, 12.779], [9.562, 9.841, 6.332], [10.277, 8.511, 9.996], [8.583, 8.67, 5.724], [8.656, 5.373, 11.32], [0.188, 4.704, 13.112], [3.155, 3.699, 7.887], [9.185, 4.072, 5.628], [2.842, 5.59, 10.92], [3.196, -0.019, 10.005], [7.476, 2.448, 10.41], [6.75, 8.423, 9.45], [2.905, 9.26, 7.62], [2.447, 8.124, 9.876], [5.216, 3.157, 9.531], [3.483, 9.133, 9.144], [1.441, 1.63, 7.323], [7.373, 2.01, 5.807], [2.531, 6.176, 7.337], [7.741, 3.559, 6.258], [5.068, 5.57, 7.617], [2.299, 7.861, 5.397], [6.284, 1.317, 8.078], [2.942, 0.511, 11.52], [1.247, 2.805, 9.57], [7.781, 9.611, 9.956], [3.154, 4.014, 11.252], [9.994, 0.712, 9.755], [8.574, 0.166, 7.349], [5.642, 9.175, 15.152], [7.752, 3.458, 7.914], [1.063, 7.659, 10.568], [6.696, 2.642, 8.976], [4.501, 3.126, 11.024], [7.059, 2.682, 12.002], [7.122, 0.737, 6.822], [2.515, 6.272, 5.72], [0.587, 4.054, 7.343], [4.048, 1.688, 11.597], [5.699, 3.624, 12.001], [3.76, 5.785, 9.649], [2.121, 0.061, 5.419], [1.067, 1.28, 5.754], [9.331, 9.833, 10.437], [4.037, 5.784, 5.243], [10.129, 0.573, 5.42], [1.41, 1.16, 11.578], [3.575, 5.255, 8.172], [0.416, 9.106, 6.844], [3.333, 6.485, 12.13], [7.108, 8.424, 6.423], [8.6, 7.564, 12.698], [5.492, 5.781, 6.057], [1.964, 9.177, 6.294], [5.111, 8.793, 9.269], [4.778, 7.829, 14.832], [1.657, 3.068, 8.059], [7.347, 8.009, 7.983], [9.458, 4.263, 12.192], [6.948, 7.23, 10.515], [6.373, 9.893, 6.264], [2.931, 9.965, 12.751], [1.309, 5.997, 10.493], [0.375, 1.837, 10.497], [0.985, 2.749, 5.045], [1.237, 5.369, 5.172], [8.219, 3.423, 12.884], [6.233, 7.219, 5.791], [6.572, 4.59, 5.731], [0.334, 4.105, 5.742], [0.991, 7.813, 12.173], [9.495, 10.13, 12.006], [2.458, 7.766, 20.816], [0.695, 2.832, 22.631], [4.207, 6.652, 21.102], [5.953, 5.245, 20.617], [0.762, 1.144, 18.938], [4.156, 1.152, 18.951], [7.711, 0.025, 22.568], [5.94, -0.296, 18.505], [4.203, 2.836, 22.629], [0.702, 0.023, 22.574], [4.201, 1.401, 21.104], [4.573, 2.778, 15.371], [0.707, 6.649, 21.109], [9.62, 5.261, 18.525], [7.699, 2.835, 22.627], [6.286, 3.602, 17.512], [4.574, -0.107, 14.86], [7.656, 9.086, 18.664], [0.772, 3.957, 18.7], [9.45, 3.985, 22.204], [2.459, 1.148, 16.83], [5.842, 5.26, 18.517], [2.446, -0.011, 20.619], [9.436, 10.12, 18.501], [0.722, 9.124, 18.349], [4.339, 2.517, 17.391], [2.449, 3.984, 22.204], [2.418, -0.189, 18.379], [5.951, 2.516, 20.809], [0.623, 7.71, 16.738], [4.2, 5.276, 22.57], [0.697, 1.398, 21.102], [4.214, 8.084, 22.631], [4.109, 7.652, 17.14], [0.703, 7.67, 14.779], [5.952, 3.986, 22.198], [7.707, 8.085, 22.629], [5.958, 7.769, 20.807], [2.506, 10.353, 14.69], [0.741, 6.457, 18.994], [9.45, 5.245, 20.623], [2.43, 5.12, 18.498], [5.825, 6.473, 16.974], [9.46, 9.237, 22.2], [9.461, 7.766, 20.816], [5.917, 1.082, 17.023], [9.542, 6.466, 16.958], [4.145, 6.505, 18.929], [0.712, 8.082, 22.636], [2.529, 3.652, 16.978], [0.649, 2.512, 17.281], [7.743, 2.268, 17.227], [7.702, 1.401, 21.098], [5.96, 9.234, 22.199], [9.201, 3.584, 17.481], [9.264, 9.002, 16.629], [5.955, -0.008, 20.617], [7.698, 5.277, 22.576], [7.707, 6.652, 21.103], [4.204, 0.025, 22.572], [2.448, 2.513, 20.819], [9.456, -0.008, 20.612], [2.444, 5.24, 20.621], [2.386, 6.514, 16.985], [0.574, 2.872, 15.308], [4.178, 4.004, 18.766], [5.835, 8.97, 16.772], [0.701, 5.274, 22.581], [2.459, 9.234, 22.204], [4.126, 9.117, 18.586], [9.449, 2.519, 20.811], [7.072, 9.692, 14.639], [6.43, 6.126, 12.83], [4.642, 6.214, 13.558], [10.754, 0.057, 14.41], [7.72, 1.146, 18.955], [0.448, 1.95, 13.537], [2.683, 3.496, 14.96], [10.117, 2.838, 11.522], [2.563, 9.088, 16.456], [10.086, 8.644, 13.201], [7.732, 7.578, 17.294], [1.433, 6.252, 13.479], [9.542, 1.018, 17.028], [7.717, 6.133, 18.931], [7.82, 1.759, 15.313], [5.95, 1.438, 14.584], [2.372, 1.709, 13.975], [3.031, 5.284, 14.364], [8.871, 0.009, 15.327]]}, "run_times": ["melt and quench of 2 cells with the learned potential PET-MAD, 64 runs (163 atoms): 2,967 to 6,470 s each on 4 vCPUs (AMD EPYC, Intel Xeon).", "r²SCAN relaxation, 128 runs (163 atoms): 99 to 826 s each on 16 vCPUs (AMD EPYC, Intel Xeon).", "HSE06 single point, 4 runs (163 atoms): 669 to 952 s each on 16 vCPUs (Intel Xeon)."]}